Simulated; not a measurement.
{"formula": "Sc6Zr2N", "space_group": "C2/c", "property": "relaxed structure and formation energy", "method": {"name": "r²SCAN", "program": "dft", "known_error": "On alloys and other crystals with few anions or none in our tests, it missed measured formation enthalpies by 0.05 eV per atom and volumes by 1.5% on average. Its competing phases and elements may have used one too. Put on one zero, their energies agreed within 0.13 meV per atom in nine of ten, but about one magnetic run in fifty ended in another state."}, "notes": ["A learned potential took the relaxation's first steps, and DFT finished it. No distortion of lower symmetry was looked for, except any that an order of spins or orbitals brings, so the crystal may be unstable against one.", "The hull is built from a list of measured and predicted phases of these elements, in the same method. Most of those were relaxed by a learned potential and then loosely by DFT, which in a few left the potential's cell as it was.", "In our tests the cohesive energies of 22 transition metals missed by 0.4 eV per atom on average, and a compound carries its elements' errors in proportion.", "The states at the Fermi level are averaged over about 0.1 eV.", "A label such as Sc1 counts that element's sites, in the structure's order.", "The formation energy is relative to hcp Sc (ferromagnetic in r²SCAN, unlike the real metal; the moments lower it by about 40 meV per atom), ω-Zr (lower in r²SCAN than its usual form) and N₂ molecules.", "Our list of phases has no other structure of this formula, so none was compared."], "caution": "Some of these results are doubtful; see the notes after them.", "values": {"formation_energy_eV_per_atom": -0.438, "energy_above_hull_meV_per_atom": 57, "cohesive_energy_eV_per_atom": 4.92, "band_gap_eV": 0.0, "states_at_fermi_level_per_eV_per_atom": 0.73, "unenhanced_sommerfeld_coefficient_mJ_per_K2_per_mol_of_atoms": 1.73, "density_g_per_cm3": 3.97, "volume_Å3_per_atom": 21.68, "magnetic_order": "ferromagnetic", "kind_of_order_is_decided_in_this_method": true, "net_moment_μB_per_formula_unit": 3.03, "dimensions_of_bonding": 3, "is_polar": false, "nearest_neighbours_Å": {"Sc–N": 2.22, "Sc–Sc": 3.05, "Zr–Zr": 3.07}, "neighbours": {"Sc1": "2 N at 2.22 and 2.24 Å (94° apart), 10 Sc at 3.05 to 3.38 Å and 2 Zr at 3.31 and 3.39 Å", "Sc2": "1 N at 2.25 Å, 10 Sc at 3.14 to 3.34 Å and 2 Zr at 3.31 and 3.33 Å", "Sc3": "8 Sc at 3.15 to 3.38 Å and 4 Zr at 3.17 to 3.25 Å [anticuboctahedron]", "Zr": "4 Zr (1 at 3.07, 1 at 3.14 and 2 at 3.25 Å) and 8 Sc at 3.17 to 3.39 Å [anticuboctahedron]", "N": "6 Sc (2 at 2.22, 2 at 2.24 and 2 at 2.25 Å) [NSc₆ octahedron]"}, "lowest_mixture_of_other_formulas": [{"formula": "Sc", "share_of_atoms": 0.506}, {"formula": "ScZr8", "space_group": "P6/mmm", "share_of_atoms": 0.25, "formation_energy_eV_per_atom": -0.02, "structure_is_by_analogy": true}, {"formula": "Sc6N5", "space_group": "C2/m", "share_of_atoms": 0.244, "formation_energy_eV_per_atom": -2.002, "structure_is_from": "Alexandria"}], "energy_above_that_mixture_meV_per_atom": 57}, "structure": {"cell": {"a": 10.59, "b": 13.052, "c": 5.646, "beta": 90.36}, "sites": [["Sc", "8f", 0.1194, 0.0566, 0.4278], ["Sc", "8f", 0.1241, 0.1835, 0.9138], ["Sc", "8f", 0.1222, 0.3156, 0.4111], ["Zr", "8f", 0.1177, 0.4386, 0.9101], ["N", "4e", 0, 0.9372, 0.25]], "relaxed_in": "r²SCAN", "before_relaxation": {"source": "a calculated one from the Alexandria database", "space_group": "C2/c", "cell": {"a": 10.52, "b": 13.082, "c": 5.639, "beta": 90.41}, "sites": [["Sc", "8f", 0.1196, 0.057, 0.4265], ["Sc", "8f", 0.1215, 0.1845, 0.9168], ["Sc", "8f", 0.1234, 0.3174, 0.4108], ["Zr", "8f", 0.1194, 0.4389, 0.9076], ["N", "4e", 0, 0.9368, 0.25]]}}, "notes_on_the_results": {"notes": ["DFT often gives a metal weak moments that the real one lacks, so this one's may not be real."]}, "run_times": {"relaxation_and_ground_state": ["The learned potential PET-MAD, first guess at the structure, which DFT may not use (18 atoms): 12 s on 4 vCPUs (AMD EPYC).", "r²SCAN single point, 20 runs: from 28 s (18 atoms, 120 k-points, light settings) to 8.2 min (36 atoms, 60 k-points, spin-polarised, light settings) on 4 vCPUs, summing to 64 min.", "r²SCAN single point, 12 runs (spin-polarised): from 14 s (18 atoms, 120 k-points, light settings) to 1.9 min (36 atoms, 60 k-points, light settings) on 16 vCPUs, summing to 13 min.", "r²SCAN single point, 5 runs (spin-polarised, light settings): from 4 s to 6 s (both of those: 36 atoms, 60 k-points) on one H100 GPU, summing to 24 s.", "r²SCAN relaxation, 3 runs (spin-polarised, 5 steps): from 88 s (36 atoms, 63 k-points) to 2.9 min (18 atoms, 120 k-points) on 16 vCPUs, summing to 5.9 min.", "r²SCAN single point with band energies (18 atoms, 240 k-points, bands at 180 k-points, spin-polarised): 2.5 min on 16 vCPUs (AMD EPYC).", "Together these used 10 vCPU-hours and 24 s of an H100."]}}